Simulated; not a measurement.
{"formula": "FeTiSbO6", "space_group": "P4_2nm", "property": "dielectric response", "method": {"name": "r²SCAN+U (U = 2.5 eV on Fe and 1.4 eV on Ti) finite displacements for the vibrations and the Born charges, by forces and Berry phases, and HSE06 perturbation theory for the electronic permittivity, at 0 K, in its magnetic order and averaged over that order's domains", "program": "dft", "known_error": "In our tests of this method on magnetic insulators in which HSE06 gave a value, most of them with a U, the electronic permittivity was typically 5% from the measured one (12 crystals, whose mean errors reached 10%), and the static one typically 7% (15, many measured at room temperature, whose mean errors reached 21%)."}, "notes": ["Perturbation theory here doesn't take r²SCAN with spin, so the electronic permittivity is HSE06's, on the same structure.", "The indices and the reflectance, at normal incidence, hold well below the gap and above the vibrations, and the polarisability is by Clausius and Mossotti's relation. A single permittivity is a mean over directions, and the single index and the reflectance follow from the mean electronic permittivity. The principal indices are listed lowest first, and the birefringence is their spread.", "Tensors have x along a and y in the plane of a and b, and a Born tensor is that of the atom at its site's listed position, with a row for each direction of the field. An element's sites are numbered in the structure's order.", "The listed frequencies are harmonic, at Γ and transverse, with each degenerate set given once. Stability away from Γ wasn't calculated.", "The static permittivity is for a cell that keeps its shape, so it leaves out any part from a piezoelectric strain.", "The values leave out spin–orbit coupling.", "The remaining notes are on the crystal's structure and ground state.", "In our tests on oxides, the gap in r²SCAN with a U missed measured ones by 0.5 eV on average, and was about as often too wide as too narrow.", "r²SCAN+U can choose the wrong magnetic order, or give one to a crystal that really has none."], "structure": {"cell": {"a": 4.633, "c": 9.134}, "sites": [["Fe", "2a", 0, 0, 0], ["Ti", "2a", 0, 0, 0.3304], ["Sb", "2a", 0, 0, 0.6666], ["O", "4c", 0.1919, 0.1919, 0.4989], ["O", "4c", 0.1963, 0.1963, 0.171], ["O", "4c", 0.1983, 0.1983, 0.8299]], "relaxed_in": "r²SCAN+U (U = 2.5 eV on Fe and 1.4 eV on Ti)", "starting_structure": "a calculated one from the Materials Project"}, "values": {"static_permittivity": 25.8, "electronic_permittivity": 5.05, "ionic_permittivity": 20.7, "refractive_index": 2.25, "principal_refractive_indices": [2.197, 2.197, 2.345], "birefringence": 0.149, "reflectance_below_the_gap": 0.148, "electronic_polarisability_Å3_per_formula_unit": 13.4, "static_permittivity_tensor": [[26.8, 0, 0], [0, 26.8, 0], [0, 0, 23.7]], "electronic_permittivity_tensor": [[4.83, 0, 0], [0, 4.83, 0], [0, 0, 5.5]], "born_charges_e": [{"site": "Fe", "mean": 4.08, "tensor": [[3.87, -0.59, 0], [-0.59, 3.87, 0], [0, 0, 4.51]]}, {"site": "Ti", "mean": 6.02, "tensor": [[5.72, -0.76, 0], [-0.76, 5.72, 0], [0, 0, 6.61]]}, {"site": "Sb", "mean": 5.4, "tensor": [[5.29, -0.74, 0], [-0.74, 5.29, 0], [0, 0, 5.62]]}, {"site": "O1", "mean": -2.54, "tensor": [[-2.32, -0.99, -0.36], [-0.99, -2.32, -0.36], [-0.36, -0.36, -3.0]]}, {"site": "O2", "mean": -2.62, "tensor": [[-2.41, -1.07, 0.38], [-1.07, -2.41, 0.38], [0.4, 0.4, -3.04]]}, {"site": "O3", "mean": -2.58, "tensor": [[-2.71, -1.37, -0.01], [-1.37, -2.71, -0.01], [0.08, 0.08, -2.33]]}], "infrared_active_frequencies_cm-1": [111, 136, 233, 254, 273, 297, 298, 307, 344, 357, 374, 416, 431, 472, 529, 539, 567, 571, 604, 619, 702, 759], "permittivity_that_each_adds": [0.23, 0.01, 5.67, 4.43, 1.83, 0.0, 0.1, 1.66, 0.45, 2.29, 2.04, 0.01, 0.0, 0.89, 0.01, 0.01, 0.06, 0.2, 0.81, 0.0, 0.0, 0.01], "other_optical_frequencies_cm-1": [137, 166, 209, 254, 276, 333, 345, 387, 417, 496, 571, 617, 682, 709, 793], "highest_polar_longitudinal_frequency_cm-1": 795}, "ground_state": {"method": "r²SCAN+U", "program": "dft", "energy_above_hull_meV_per_atom": 6, "magnetic_order": "antiferromagnetic"}, "notes_on_the_results": {"notes": ["Of the 20.7 that the ions add to the mean permittivity, 5.67 comes from the vibration at 233 cm⁻¹ (kinetic energy 65% Fe and 23% O), 4.43 from that at 254 cm⁻¹ (67% O and 24% Sb) and 2.29 from that at 357 cm⁻¹ (71% Ti, 17% O and 12% Fe). The lowest vibration that adds 0.1 or more is at 111 cm⁻¹ (58% Sb and 33% Ti), and adds 0.23. The polar vibrations' mean frequency, weighted by what each adds and taken over inverse squares, is 272 cm⁻¹.", "The lowest optical vibration's kinetic energy is 58% Sb and 33% Ti, and the highest one's 97% O.", "For comparison, the crystal was relaxed again and calculated wholly in PBEsol, with a U of 3.5 eV on Fe. Its volume there is the same. Its gap on the k-mesh is then 1.52 eV. That gives a mean electronic permittivity of 6.47 and a static one of 31.9, with the lowest vibration at 98 cm⁻¹. That relaxation, and any run in PBEsol with phonons or Berry phases, count in this record's times, but not in its values."]}, "run_times": {"this_property": ["r²SCAN+U finite-difference Γ-point phonons with their ground state (36 atoms, 32 k-points, spin-polarised): 32 min on 16 vCPUs (AMD EPYC).", "r²SCAN+U single point with Berry-phase polarisation, 55 runs (36 atoms, 112 k-points, spin-polarised): 73 s to 1.9 min each on 16 vCPUs (AMD EPYC), summing to 87 min.", "HSE06 single point (36 atoms, 12 k-points, spin-polarised): 83 s on 16 vCPUs (AMD EPYC).", "HSE06 DFPT permittivity and Born charges with their ground state (36 atoms, 12 k-points, further k-points of its own for the field's response, spin-polarised): 7.2 min on 32 vCPUs (AMD EPYC).", "PBEsol+U single point (36 atoms, 24 k-points, spin-polarised): 29 s on 4 vCPUs (AMD EPYC).", "PBEsol+U single point (36 atoms, 96 k-points, spin-polarised): 32 s on 16 vCPUs (AMD EPYC).", "PBEsol+U relaxation (36 atoms, 24 k-points, spin-polarised, 6 steps): 17 s on 16 vCPUs (AMD EPYC).", "PBEsol+U single point with band energies, 2 runs (36 atoms, 96 k-points, spin-polarised): 17 s (bands at 5 k-points) and 63 s (bands at 68 k-points) on 16 vCPUs (AMD EPYC).", "PBEsol+U DFPT Γ-point phonons, permittivity and Born charges with their ground state (36 atoms, 32 k-points, further k-points of its own for the field's response, spin-polarised): 4.8 min on 16 vCPUs (AMD EPYC).", "Together these used 38 vCPU-hours."]}}